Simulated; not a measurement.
{"formula": "CrNi5", "space_group": "Amm2", "property": "plasma frequency and Fermi velocity", "method": {"name": "r²SCAN", "program": "The DFT code and BoltzTraP2 26.3.1", "known_error": "In our tests on 28 metals, its plasma frequencies missed the measured ones by 13% in the median and were mostly too high, most of all in the magnets Fe and FeSn, at 1.7 and 2.6 times the measured."}, "notes": ["BoltzTraP2 interpolated the bands from 3144 irreducible k-points. The sums over the Fermi surface are at 300 K, without spin–orbit coupling, averaged over magnetic domains. The plasma frequency is Drude's, unscreened. All electrons are taken to have one mean free path λ, which isn't calculated. Correlations that make electrons heavier are left out.", "These are the figures of the magnetic order that is given, and can change much with that order.", "The remaining notes are on the crystal's structure and ground state.", "r²SCAN puts the magnetic metals Cr, Fe and Co too low in energy beside many of their compounds, so one that has been made can seem unstable, most of all where that element is among its competing phases.", "r²SCAN can give a metal moments that are too large, or that the real one lacks, and can choose the wrong order."], "caution": "The crystal's structure or ground state is in some doubt; see the notes after the results.", "values": {"plasma_frequency_eV": 2.99, "rms_fermi_velocity_1e5_m_per_s": 1.65, "resistivity_times_mean_free_path_1e-16_ohm_m2": 11.0, "lowest_plasma_frequency_eV": 2.81, "highest_plasma_frequency_eV": 3.14, "resistivity_times_mean_free_path_along_best_axis_1e-16_ohm_m2": 9.38, "resistivity_times_mean_free_path_along_worst_axis_1e-16_ohm_m2": 13.7, "spin_polarisation_of_current_percent": 6}, "structure": {"cell": {"a": 4.057, "b": 2.473, "c": 13.026}, "sites": [["Cr", "2a", 0, 0, 0], ["Ni", "2a", 0, 0, 0.3301], ["Ni", "2a", 0, 0, 0.6675], ["Ni", "2b", 0.5, 0, 0.1112], ["Ni", "2b", 0.5, 0, 0.4382], ["Ni", "2b", 0.5, 0, 0.7756]], "relaxed_in": "r²SCAN", "starting_structure": "a calculated one from the Alexandria database"}, "ground_state": {"method": "r²SCAN", "program": "dft", "energy_above_hull_meV_per_atom": 62, "magnetic_order": "ferrimagnetic"}, "notes_on_the_results": {"notes": ["The plasma frequency is 3.14 eV along b, 3.01 along a and 2.81 along c, with a root mean square of 2.99.", "The resistivity times λ is 9.38 × 10⁻¹⁶ Ω m² along a, 10.8 along b and 13.7 along c, with a harmonic mean of 11.0.", "The mean plasma frequency is 2.18 eV for the majority spin and 2.05 eV for the minority spin, which add in squares. In these sums the two spins have 0.21 and 1.15 states per eV and atom, with root-mean-square velocities of 3.09 and 1.23 × 10⁵ m/s. With one relaxation time, the current's spin polarisation is 6%, in favour of the majority spin.", "The remaining notes are on the crystal's structure and ground state.", "Another structure of this formula, one from Alexandria in space group Cmmm, lies 34 meV per atom below the crystal.", "In its magnetic order, a distortion shifts atoms by up to 0.02 Å, which is averaged out in the structure that is given."]}, "run_times": {"this_property": ["r²SCAN single point with band energies, 20 runs (12 atoms, 640 k-points, spin-polarised): from 4.3 min (bands at 215 k-points) to 15 min (bands at 320 k-points) on 4 vCPUs (Intel Xeon), summing to 2.7 h.", "BoltzTraP2, band interpolation and Boltzmann transport, 4 runs (12 atoms, 24 bands): from 10 s (429 irreducible k-points) to 89 s (3,144 irreducible k-points) on 4 vCPUs (AMD EPYC), summing to 2.1 min.", "Together these used 11 vCPU-hours."]}}